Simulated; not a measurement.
{"formula": "Ca4Cu2Zn3", "space_group": "C2/m", "property": "relaxed structure and formation energy", "method": {"name": "r²SCAN", "program": "dft", "known_error": "On alloys and other crystals with few anions or none in our tests, it missed measured formation enthalpies by 0.05 eV per atom and volumes by 1.5% on average. Its competing phases and elements may have used any of our builds. Put on one zero, their energies agreed within 0.13 meV per atom in nine of ten, but about one magnetic run in fifty ended in another state."}, "notes": ["A learned potential took the relaxation's first steps, and DFT finished it. No distortion of lower symmetry was looked for, except any that an order of spins or orbitals brings, so the crystal may be unstable against one.", "The hull is built from a list of measured and predicted phases of these elements, in the same method. Most of those were relaxed by a learned potential and then loosely by DFT, which in a few left the potential's cell as it was.", "In our tests the cohesive energies of 22 transition metals missed by 0.4 eV per atom on average, and a compound carries its elements' errors in proportion.", "The states at the Fermi level are averaged over about 0.1 eV.", "A label such as Ca1 counts that element's sites, in the structure's order.", "The formation energy is relative to fcc Ca, fcc Cu and hcp Zn.", "Our list of phases has no other structure of this formula, so none was compared."], "values": {"formation_energy_eV_per_atom": -0.169, "energy_above_hull_meV_per_atom": 43, "cohesive_energy_eV_per_atom": 2.45, "band_gap_eV": 0.0, "states_at_fermi_level_per_eV_per_atom": 0.51, "unenhanced_sommerfeld_coefficient_mJ_per_K2_per_mol_of_atoms": 1.19, "density_g_per_cm3": 3.81, "volume_Å3_per_atom": 23.39, "magnetic_order": "none", "dimensions_of_bonding": 3, "is_polar": false, "nearest_neighbours_Å": {"Cu–Zn": 2.49, "Ca–Cu": 2.93}, "neighbours": {"Ca1": "3 Cu (2 at 3.05 and 1 at 3.32 Å), 4 Zn (2 at 3.24, 1 at 3.25 and 1 at 3.52 Å) and 7 Ca at 3.54 to 3.90 Å", "Ca2": "2 Cu at 2.93 and 3.10 Å, 6 Zn (4 at 3.22 and 2 at 3.24 Å) and 4 Ca (1 at 3.41, 1 at 3.54 and 2 at 3.74 Å)", "Cu": "4 Zn (2 at 2.49 and 2 at 2.52 Å), 5 Ca at 2.93 to 3.32 Å and 1 Cu at 3.17 Å", "Zn1": "4 Cu at 2.52 Å, 2 Zn at 2.75 Å and 6 Ca (4 at 3.22 and 2 at 3.52 Å)", "Zn2": "2 Cu at 2.49 Å (103° apart), 1 Zn at 2.75 Å and 7 Ca (2 at 3.22, 4 at 3.24 and 1 at 3.25 Å)"}, "lowest_mixture_of_other_formulas": [{"formula": "Ca3Cu2Zn2", "space_group": "Pbcm", "share_of_atoms": 0.778, "formation_energy_eV_per_atom": -0.201, "structure_is_by_analogy": true}, {"formula": "CaZn", "space_group": "Pnma", "share_of_atoms": 0.222, "formation_energy_eV_per_atom": -0.252, "structure_is_by_analogy": true}], "energy_above_that_mixture_meV_per_atom": 43}, "structure": {"cell": {"a": 15.925, "b": 3.904, "c": 7.172, "beta": 109.26}, "sites": [["Ca", "4i", 0.2338, 0, 0.1974], ["Ca", "4i", 0.4253, 0, 0.6239], ["Cu", "4i", 0.4081, 0, 0.0418], ["Zn", "2a", 0, 0, 0], ["Zn", "4i", 0.0975, 0, 0.7465]], "relaxed_in": "r²SCAN", "before_relaxation": {"source": "a calculated one from the Alexandria database", "space_group": "C2/m", "cell": {"a": 15.685, "b": 4.073, "c": 7.104, "beta": 108.54}, "sites": [["Ca", "4i", 0.2323, 0, 0.1931], ["Ca", "4i", 0.4248, 0, 0.6293], ["Cu", "4i", 0.4057, 0, 0.046], ["Zn", "2a", 0, 0, 0], ["Zn", "4i", 0.0972, 0, 0.7381]]}}, "notes_on_the_results": {"notes": ["No lower state came from starting with parallel or opposed spins."]}, "run_times": {"relaxation_and_ground_state": ["The learned potential PET-MAD, first guess at the structure, which DFT may not use (9 atoms): 14 s on 4 vCPUs (AMD EPYC).", "r²SCAN single point, 3 runs (9 atoms): from 8 s (160 k-points, light settings) to 23 s (48 k-points, spin-polarised) on 4 vCPUs (AMD EPYC), summing to 42 s.", "r²SCAN single point, 9 runs: from 9 s (9 atoms, 160 k-points, spin-polarised, light settings) to 39 s (18 atoms, 96 k-points, spin-polarised, light settings) on 16 vCPUs (AMD EPYC), summing to 2.4 min.", "r²SCAN relaxation (9 atoms, 200 k-points, 5 steps): 13 s on 16 vCPUs (AMD EPYC).", "r²SCAN single point with band energies (9 atoms, 240 k-points, bands at 296 k-points): 14 s on 16 vCPUs (AMD EPYC).", "Together these used 49 vCPU-minutes."]}}